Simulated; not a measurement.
{"formula": "K3NaIr2O9", "space_group": "P6_3/mmc", "property": "relaxed structure and formation energy", "method": {"name": "r²SCAN", "program": "our DFT code", "known_error": "On oxides and halides in our tests, it missed measured formation enthalpies by 0.07 eV per atom and volumes by 1% on average. Its competing phases and elements may have used any of our builds. Put on one zero, their energies agreed within 0.13 meV per atom in nine of ten, but about one magnetic run in fifty ended in another state."}, "notes": ["A learned potential took the relaxation's first steps, and DFT finished it. No distortion of lower symmetry was looked for, except any that an order of spins or orbitals brings, so the crystal may be unstable against one.", "The values with spin–orbit coupling rest on a further run, with no atom moved and the spins started along c. All the others leave it out. In our tests on six compounds, our DFT code and VASP differed by 0.01 eV per atom on average in the coupling's effect on the formation energy.", "The hull is built from a list of measured and predicted phases of these elements, in the same method. Most of those were relaxed by a learned potential and then loosely by DFT, which in a few left the potential's cell as it was.", "In our tests the cohesive energies of 22 transition metals missed by 0.4 eV per atom on average, and a compound carries its elements' errors in proportion.", "The states at the Fermi level are averaged over about 0.1 eV.", "A label such as K1 counts that element's sites, in the structure's order.", "The formation energy is relative to bcc K, bcc Na, fcc Ir and O₂ molecules.", "Our list of phases has no other structure of this formula, so none was compared.", "Without a U, r²SCAN can turn an insulating oxide or halide with moments into a metal.", "The magnetic orders were compared without spin–orbit coupling, which is strong on Ir, and can change which is lowest.", "r²SCAN can give a metal moments that are too large, or that the real one lacks, and can choose the wrong order."], "caution": "Some of these results are doubtful; see the notes after them.", "structure": {"cell": {"a": 5.96, "c": 14.389}, "sites": [["K", "2b", 0, 0, 0.25], ["K", "4f", "1/3", "2/3", 0.1016], ["Na", "2a", 0, 0, 0], ["Ir", "4f", "1/3", "2/3", 0.6517], ["O", "6h", 0.5286, 0.0572, 0.25], ["O", "12k", 0.1805, 0.361, 0.5905]], "relaxed_in": "r²SCAN", "before_relaxation": {"source": "a guess, made by putting other elements into another crystal's structure, and relaxing or resizing it with learned potentials", "space_group": "P6_3/mmc", "cell": {"a": 5.95, "c": 14.241}, "sites": [["K", "2b", 0, 0, 0.25], ["K", "4f", "1/3", "2/3", 0.1019], ["Na", "2a", 0, 0, 0], ["Ir", "4f", "1/3", "2/3", 0.6505], ["O", "6h", 0.5304, 0.0608, 0.25], ["O", "12k", 0.1799, 0.3598, 0.5884]]}}, "values": {"formation_energy_eV_per_atom": -1.221, "energy_above_hull_meV_per_atom": 0, "cohesive_energy_eV_per_atom": 4.12, "band_gap_eV": 0.0, "states_at_fermi_level_per_eV_per_atom": 0.5, "unenhanced_sommerfeld_coefficient_mJ_per_K2_per_mol_of_atoms": 1.19, "density_g_per_cm3": 5.02, "volume_Å3_per_atom": 14.75, "magnetic_order": "antiferromagnetic", "kind_of_order_is_decided_in_this_method": true, "net_moment_μB_per_formula_unit": 0.0, "formation_energy_with_spin_orbit_eV_per_atom": -1.233, "band_gap_with_spin_orbit_eV": 0.0, "states_at_fermi_level_with_spin_orbit_per_eV_per_atom": 0.44, "dimensions_of_bonding": 3, "is_polar": false, "nearest_neighbours_Å": {"Ir–O": 1.81, "Na–O": 2.27, "K–O": 2.94}, "neighbours": {"K1": "12 O (6 at 2.96 and 6 at 2.99 Å) [KO₁₂ anticuboctahedron]", "K2": "12 O (3 at 2.94, 6 at 2.99 and 3 at 3.18 Å) [KO₁₂ cuboctahedron]", "Na": "6 O at 2.27 Å [NaO₆ octahedron]", "Ir": "6 O (3 at 1.81 and 3 at 2.01 Å) [IrO₆ octahedron, uneven bonds, angles 76 to 98°]", "O1": "2 Ir at 2.01 Å (90° apart) and 4 K (2 at 2.94 and 2 at 2.99 Å)", "O2": "1 Ir at 1.81 Å, 1 Na at 2.27 Å and 4 K (1 at 2.96, 2 at 2.99 and 1 at 3.18 Å)"}, "shortest_distances_of_other_pairs_Å": {"Ir–Ir": 2.83, "K–Ir": 3.52, "K–Na": 3.6}, "lowest_mixture_of_other_formulas": [{"formula": "K3IrO5", "space_group": "C2/m", "share_of_atoms": 0.375, "formation_energy_eV_per_atom": -1.322, "structure_is_from": "our own calculations"}, {"formula": "K2Na4Ir3O12", "space_group": "P-62m", "share_of_atoms": 0.35, "formation_energy_eV_per_atom": -1.292, "structure_is_from": "our own calculations"}, {"formula": "KIrO3", "space_group": "Pn-3", "share_of_atoms": 0.208, "formation_energy_eV_per_atom": -1.227, "structure_is_from": "the Materials Project"}, {"formula": "O2", "space_group": "C2/m", "share_of_atoms": 0.067, "formation_energy_eV_per_atom": -0.028, "structure_is_from": "the Materials Project"}], "energy_above_that_mixture_meV_per_atom": -15}, "notes_on_the_results": {"notes": ["Through its 6 O, Na shares corners with 6 Ir. Through its 6 O, Ir shares a face with 1 Ir, and corners with 3 Na. That count leaves out K.", "The relaxed crystal is itself among the listed phases, one built by analogy with a form of K₃NaOs₂O₉.", "The Ir ions lie on a symmetry axis and, by a rough count from the net moment, may have their d level partly filled. Uniform strains that split it led to no clearly lower state, but no run started from a Jahn–Teller distortion that alternates from ion to ion. So r²SCAN could have missed a gap that needs such a distortion, or an order of the orbitals or charges."]}, "run_times": {"relaxation_and_ground_state": ["The learned potential PET-MAD, first guess at the structure, which DFT may not use (30 atoms): 11 s on 4 vCPUs (AMD EPYC).", "Our DFT code, r²SCAN single point, 6 runs (30 atoms): from 18 s (50 k-points, light settings) to 2.4 min (50 k-points, spin-polarised, light settings) on 4 vCPUs (Intel Xeon), summing to 5.4 min.", "Our DFT code, r²SCAN single point, 17 runs (spin-polarised): from 6 s (30 atoms, 72 k-points, light settings) to 5.3 min (60 atoms, 200 k-points) on 16 vCPUs, summing to 13 min.", "Our DFT code, r²SCAN relaxation, 6 runs (spin-polarised): from 43 s (30 atoms, 147 k-points, 7 steps) to 2.2 min (60 atoms, 48 k-points, 9 steps) on 16 vCPUs, summing to 8.5 min.", "Our DFT code, r²SCAN single point with band energies (30 atoms, 400 k-points, bands at 72 k-points, spin-polarised): 2.0 min on 16 vCPUs (Intel Xeon).", "Our DFT code, r²SCAN single point with density of states (30 atoms, 50 k-points, 400-point k-mesh for the density of states, spin-polarised): 60 s on 16 vCPUs (Intel Xeon).", "Our DFT code, r²SCAN+SOC single point with density of states (30 atoms, 50 k-points, 400-point k-mesh for the density of states): 82 s on 16 vCPUs (Intel Xeon).", "Together these used 7.4 vCPU-hours."]}}